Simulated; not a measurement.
{"formula": "TaVNiIr", "space_group": "Pmmm", "property": "electric field gradients and quadrupole couplings", "method": {"name": "r²SCAN", "program": "our DFT code", "known_error": "These runs use our DFT code's usual PAW data, as the ground state did."}, "notes": ["The gradients are for atoms at rest. Vzz is the tensor's principal value of largest size. A coupling is the size of eQVzz/h, for the isotope's tabulated quadrupole moment Q (Stone, IAEA, INDC(NDS)-0833, 2021).", "Spin–orbit coupling is left out, which can move the gradients at and beside Ta and Ir. In our tests it moved some heavy elements' by next to nothing, and Bi's in Bi₂Se₃ by over half.", "The gradients are those of the magnetic state, whose order, uneven filling of the orbitals or slight distortion can give a site a gradient or an asymmetry that the structure's symmetry forbids. Where it makes a site's atoms differ, the largest is given. An NQR line leaves out the hyperfine field of that order, which would split it.", "The remaining notes are on the crystal's structure and ground state.", "r²SCAN can give a metal moments that are too large, or that the real one lacks, and can choose the wrong order."], "caution": "Some of these results are doubtful; see the notes after them.", "values": {"sites": {"Ta": {"Vzz_1e21_V_per_m2": 6.16, "asymmetry": 0.22, "isotope": "181Ta", "quadrupole_coupling_size_MHz": 472, "highest_NQR_line_MHz": 101}, "V": {"Vzz_1e21_V_per_m2": -1.92, "asymmetry": 0.11, "isotope": "51V", "quadrupole_coupling_size_MHz": 2.42, "highest_NQR_line_MHz": 0.517}, "Ni": {"Vzz_1e21_V_per_m2": -2.67, "asymmetry": 0.26, "isotope": "61Ni", "quadrupole_coupling_size_MHz": 10.5, "highest_NQR_line_MHz": 5.29}, "Ir": {"Vzz_1e21_V_per_m2": -7.96, "asymmetry": 0.08, "Vzz_axis": "along b", "isotope": "191Ir", "quadrupole_coupling_size_MHz": 157, "highest_NQR_line_MHz": 78.6}}}, "structure": {"cell": {"a": 3.804, "b": 3.792, "c": 3.853}, "sites": [["Ta", "1a", 0, 0, 0], ["V", "1d", 0.5, 0, 0.5], ["Ni", "1f", 0.5, 0.5, 0], ["Ir", "1g", 0, 0.5, 0.5]], "relaxed_in": "r²SCAN", "starting_structure": "a calculated one from the Alexandria database"}, "ground_state": {"method": "r²SCAN", "program": "our DFT code", "energy_above_hull_meV_per_atom": 98, "magnetic_order": "antiferromagnetic"}, "notes_on_the_results": {"notes": ["By Löwdin's projections in our DFT code, Ir's d orbitals hold 7.96 electrons, and dxy + dx²−y² − (dxz + dyz)/2 − dz² is +0.02, with z along the axis of Vzz. These counts move charge from anions to cations, so they compare only between sites with like neighbours, and to about 0.03 electron. A positive imbalance makes Vzz more positive, but uneven p orbitals, which aren't counted, often outweigh it.", "The gradient at Ir is less sure than the known error says.", "The gradient at Ni is less sure than the known error says. In our repeats of gradients over 0.3 × 10²¹ V/m² that passed our other checks, our DFT code's and VASP's sizes differed by over a quarter at 17 of 48 sites of Ni, against 4% of the sites of most other elements.", "At Ta, V and Ni, a coarser mesh of k-points may change the gradient by up to a quarter, or by 0.04 × 10²¹ V/m² where it is small."]}, "run_times": {"this_property": ["Our DFT code, r²SCAN single point with electric field gradients (8 atoms, 3,564 k-points, spin-polarised): 73 s on 16 vCPUs (Intel Xeon).", "Our DFT code, r²SCAN single point with electric field gradients on a coarser k-mesh as a check (8 atoms, 1,728 k-points, spin-polarised): 76 s on 16 vCPUs (Intel Xeon).", "Our DFT code, r²SCAN single point (8 atoms, 2,560 k-points, spin-polarised): 97 s on 16 vCPUs (Intel Xeon).", "Together these used 66 vCPU-minutes."]}}